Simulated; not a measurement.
{"formula": "Bi2Sn2Se5", "space_group": "P-3m1", "property": "electronic permittivity and Born charges", "method": {"name": "HSE06 perturbation theory, with the ions held, on the structure from r²SCAN+rVV10", "program": "dft", "known_error": "In our tests of HSE06 on 19 crystals without moments, the electronic permittivity was typically 2% from the measured one, and at worst 35% too low."}, "notes": ["The structure's stability wasn't tested in HSE06.", "The remaining notes are on the crystal's structure and ground state.", "Without spin–orbit coupling, the gap in r²SCAN+rVV10 of a compound of Pb, Bi or Po can be far wider than the real one, as it is in PbTe and Bi₂Te₃.", "With spin–orbit coupling a gap in r²SCAN+rVV10 is usually too narrow, so it needn't be nearer the real one than the gap without."], "caution": "Some of these results are doubtful; see the notes after them.", "structure": {"cell": {"a": 4.182, "c": 16.697}, "sites": [["Bi", "2c", 0, 0, 0.3261], ["Sn", "2d", "1/3", "2/3", 0.1061], ["Se", "1a", 0, 0, 0], ["Se", "2d", "1/3", "2/3", 0.4173], ["Se", "2d", "1/3", "2/3", 0.7904]], "relaxed_in": "r²SCAN+rVV10", "starting_structure": "a calculated one, made by putting other elements into a structure from the Materials Project or the Crystallography Open Database and relaxing it with the learned potential PET-OMat"}, "values": {"electronic_permittivity": null, "refractive_index": null, "principal_refractive_indices": null, "birefringence": null, "reflectance_below_the_gap": null, "electronic_polarisability_Å3_per_formula_unit": null, "electronic_permittivity_tensor": null, "born_charges_e": null}, "ground_state": {"method": "r²SCAN+rVV10", "program": "dft", "energy_above_hull_meV_per_atom": 18, "magnetic_order": "none"}, "notes_on_the_results": {"notes": ["The numbers that follow are only as calculated, and are too unsure to count as results. The response to a field didn't converge with the k-points of our usual mesh, and no finer one was run.", "Electronic permittivity ε∞, with the ions held: 20.89 in the plane of a and b and 13.92 along c, with a mean of 18.57. Well below the gap and above the vibrations, the mean gives a refractive index of 4.309, and the birefringence is 0.841, with the lower index for a field along c.", "Born charges in e, as means over directions: Bi +5.85 (principal values +3.14, +7.20 and +7.20), Sn +4.67 (principal values +3.13, +5.44 and +5.44), Se1 −4.60 (principal values −5.29, −5.29 and −3.23), Se2 −3.43 (principal values −4.63, −4.63 and −1.03), Se3 −4.79 (principal values −5.36, −5.36 and −3.63).", "Where the gap without exact exchange is narrow or closed, as it is here, HSE06's electronic permittivity can be far off.", "Spin–orbit coupling closes the gap in r²SCAN+rVV10, so these values, which leave it out, may be far off."]}, "run_times": {"this_property": ["HSE06 single point (9 atoms, 36 k-points): 13 s on 16 vCPUs (AMD EPYC).", "HSE06 DFPT permittivity and Born charges with their ground state (9 atoms, 36 k-points): 5.4 min on 32 vCPUs (AMD EPYC).", "Together these used 2.9 vCPU-hours."]}}